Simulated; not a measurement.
{"formula": "LiDyGe", "space_group": "P-62m", "property": "electric field gradients and quadrupole couplings", "method": {"name": "r²SCAN", "program": "our DFT code", "known_error": "In our tests on 74 crystals, 83 quadrupole couplings of various elements lay typically 10% from the measured ones, and within 25% four times in five, though small ones can be far off."}, "notes": ["The gradients are for atoms at rest. Vzz is the tensor's principal value of largest size. A coupling is the size of eQVzz/h, for the isotope's tabulated quadrupole moment Q (Stone, IAEA, INDC(NDS)-0833, 2021). A site's number counts its element's sites in the structure's order.", "In our tests on five metals of lanthanides with 4f in the core, each relaxed in both codes, our DFT code's and VASP's gradients at atoms other than the lanthanide and Pt differed by up to a quarter, and small ones and their asymmetries by more.", "Any hyperfine field from the 4f moments of Dy is left out.", "The remaining notes are on the crystal's structure and ground state.", "Dy is calculated as trivalent, with its 4f electrons held in the core, so their moment and levels are left out. Its PAW file is pslibrary's, regenerated with an added f projector that was set by agreement with VASP."], "caution": "Some of these results are doubtful; see the notes after them.", "structure": {"cell": {"a": 7.053, "c": 4.228}, "sites": [["Li", "3f", 0.2329, 0, 0], ["Dy", "3g", 0.5775, 0, 0.5], ["Ge", "1b", 0, 0, 0.5], ["Ge", "2c", "1/3", "2/3", 0]], "relaxed_in": "r²SCAN", "starting_structure": "a calculated one from the Materials Project"}, "values": {"sites": {"Li": {"Vzz_1e21_V_per_m2": 0.05, "asymmetry": 0.22, "Vzz_axis": "at right angles to c", "isotope": "7Li", "quadrupole_coupling_size_MHz": 0.046, "highest_NQR_line_MHz": 0.023}, "Dy": {"Vzz_1e21_V_per_m2": null}, "Ge1": {"Vzz_1e21_V_per_m2": -4.36, "asymmetry": 0.0, "isotope": "73Ge", "quadrupole_coupling_size_MHz": 20.7, "highest_NQR_line_MHz": 3.45}, "Ge2": {"Vzz_1e21_V_per_m2": -1.58, "asymmetry": 0.0, "isotope": "73Ge", "quadrupole_coupling_size_MHz": 7.49, "highest_NQR_line_MHz": 1.25}}}, "ground_state": {"method": "r²SCAN", "program": "our DFT code", "energy_above_hull_meV_per_atom": 0, "magnetic_order_without_4f_moments": "none"}, "notes_on_the_results": {"notes": ["In 10²¹ V/m², Vzz comes out as +15.0 (asymmetry 0.43) at Dy. That isn't given as a value, since the 4f electrons are frozen as a round shell, which leaves out their own gradient.", "At Ge1 and Ge2, a coarser mesh of k-points may change the gradient by up to a quarter, or by 0.04 × 10²¹ V/m² where it is small.", "The remaining notes are on the crystal's structure and ground state.", "Learned potentials relaxed some other structures of this formula and put them higher, and DFT didn't calculate them, so one may still be lower.", "The ground state's bands, in r²SCAN, touch or overlap only slightly, and that functional can close a real gap."]}, "run_times": {"this_property": ["Our DFT code, r²SCAN single point with electric field gradients (9 atoms, 2,736 k-points): 13 s on 16 vCPUs (AMD EPYC).", "Our DFT code, r²SCAN single point with electric field gradients (9 atoms, 1,215 k-points): 21 s on 4 vCPUs (AMD EPYC).", "Together these used 4.9 vCPU-minutes."]}}